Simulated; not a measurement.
{"formula": "Mg3MnH7", "space_group": "P6_3/mmc", "property": "Bader charges", "method": {"name": "r²SCAN, with Bader's analysis of the density", "program": "our DFT code", "known_error": "In our tests on over 100 crystals, our DFT code's and VASP's mean charges of an element differed by 0.01 e in the median, and by about 0.3 e at most, in perchlorates, where our DFT code's match a calculation with all the electrons."}, "notes": ["Sites are numbered by element in the order of the structure's list, and are given only where an element's atoms differ by 0.05 e or more.", "A Bader charge is not an oxidation state: in a salt it's usually smaller, and in an alloy it also counts how the atoms share the space.", "Our own script averages the atoms' charges, and gives any maximum of the density on a bond between two like atoms of a non-metal or metalloid to those atoms.", "The remaining notes are on the crystal's structure and ground state.", "The gap in r²SCAN is typically 20 to 30% too narrow, by our tests."], "values": {"mean_charges_e": {"Mg": 1.67, "Mn": 0.05, "H": -0.72}, "charges_of_unlike_sites_e": {"H1": -0.87, "H2": -0.7}, "mean_basin_volumes_Å3": {"Mg": 5.8, "Mn": 12.1, "H": 9.4}}, "structure": {"cell": {"a": 4.646, "c": 10.197}, "sites": [["Mg", "2b", 0, 0, 0.25], ["Mg", "4f", "1/3", "2/3", 0.0655], ["Mn", "2a", 0, 0, 0], ["H", "2c", "1/3", "2/3", 0.25], ["H", "12k", 0.1633, 0.3266, 0.5932]], "relaxed_in": "r²SCAN", "starting_structure": "a calculated one from the Materials Project"}, "ground_state": {"method": "r²SCAN", "program": "our DFT code", "energy_above_hull_meV_per_atom": 0, "magnetic_order": "none"}, "run_times": {"this_property": ["Our DFT code, r²SCAN single point with Bader charges (22 atoms, 256 k-points): 21 s on 4 vCPUs (AMD EPYC)."]}}